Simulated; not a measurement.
{"formula": "La2Zn5Al", "space_group": "Cmcm", "property": "Bader charges", "method": {"name": "r²SCAN, with Bader's analysis of the density", "program": "our DFT code", "known_error": "In our tests on over 100 crystals, our DFT code's and VASP's mean charges of an element differed by 0.01 e in the median, and by about 0.3 e at most, in perchlorates, where our DFT code's match a calculation with all the electrons."}, "notes": ["Sites are numbered by element in the order of the structure's list, and are given only where an element's atoms differ by 0.05 e or more.", "A Bader charge is not an oxidation state: in a salt it's usually smaller, and in an alloy it also counts how the atoms share the space.", "Our own script averages the atoms' charges, and gives any maximum of the density on a bond between two like atoms of a non-metal or metalloid to those atoms.", "Electrons between the atoms, as in an electride, count as an atom's unless the density has a maximum there."], "values": {"mean_charges_e": {"La": 1.39, "Zn": -0.55, "Al": -0.01}, "charges_of_unlike_sites_e": {"Zn1": -0.53, "Zn2": -0.42, "Zn3": -0.7}, "mean_basin_volumes_Å3": {"La": 23.5, "Zn": 19.9, "Al": 21.4}}, "structure": {"cell": {"a": 4.531, "b": 16.507, "c": 8.976}, "sites": [["La", "4a", 0, 0, 0], ["La", "4c", 0, 0.2096, 0.25], ["Zn", "4c", 0, 0.4054, 0.25], ["Zn", "8f", 0, 0.1834, 0.608], ["Zn", "8f", 0, 0.3494, 0.5171], ["Al", "4c", 0, 0.5605, 0.25]], "relaxed_in": "r²SCAN", "starting_structure": "a calculated one from the Alexandria database"}, "ground_state": {"method": "r²SCAN", "program": "our DFT code", "energy_above_hull_meV_per_atom": 23, "magnetic_order": "none"}, "run_times": {"this_property": ["Our DFT code, r²SCAN single point with Bader charges (16 atoms, 270 k-points): 27 s on 16 vCPUs (AMD EPYC)."]}}